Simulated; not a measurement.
{"formula": "Cs3AcU2Te6", "space_group": "C2/m", "property": "refractive index and optical absorption", "method": {"name": "r²SCAN+rVV10 by independent particles, moved to HSE06's gap, without excitons, local fields, phonons or spin–orbit coupling", "program": "dft", "known_error": "In our test on PbTe, whose gap spin–orbit coupling nearly closes, this method falsely made it a solar cell of 28% efficiency."}, "notes": ["Spin–orbit coupling, which is left out, splits a partly filled f shell, and may change the gap and this spectrum markedly.", "The onsets share the error of HSE06's gap. We have no test on such magnets, and in our tests on four magnetic dioxides of actinides HSE06 missed the measured gap by 0.3 eV on average.", "Coordinates of k are in the reciprocal axes of the conventional cell.", "The remaining notes are on the crystal's structure and ground state.", "A partly filled 5f shell has several states in r²SCAN, and a calculation can end in one that is up to 0.1 eV per atom above the lowest, with another gap and another ranking of the magnetic orders.", "The ground state's moments on uranium are the spins alone, without the orbital moments that spin–orbit coupling brings. The real moments on uranium, and their order, may be quite different, or they may vanish.", "The ground state's two gaps alone don't show whether spin–orbit coupling has inverted the bands.", "With spin–orbit coupling a gap in r²SCAN+rVV10 is usually too narrow, unless the bands are inverted, so it needn't be nearer the real one than the gap without.", "r²SCAN+rVV10 can choose the wrong magnetic order, or give one to a crystal that really has none."], "caution": "Some of these results are doubtful; see the notes after them.", "structure": {"cell": {"a": 8.179, "b": 14.16, "c": 9.287, "beta": 107.08}, "sites": [["Cs", "2a", 0, 0, 0], ["Cs", "4g", 0, 0.337, 0], ["Ac", "2d", 0, 0.5, 0.5], ["U", "4h", 0, 0.1671, 0.5], ["Te", "4i", 0.2212, 0, 0.6981], ["Te", "8j", 0.2391, 0.3277, 0.6999]], "relaxed_in": "r²SCAN+rVV10", "starting_structure": "a calculated one from the Alexandria database"}, "values": {"refractive_index_at_long_wavelengths": 2.42, "electronic_permittivity": 5.86, "refractive_index_at_589_nm": 2.25, "refractive_index_at_589_nm_by_polarisation": {"along a": 2.21, "along b": 2.22, "perpendicular to the ab plane": 2.32}, "birefringence_at_long_wavelengths": 0.196, "birefringence_at_589_nm": 0.112, "abbe_number": null, "onset_of_direct_absorption_at_1_per_μm_eV": 1.35, "onset_above_band_gap_eV": 0.0, "onset_of_direct_absorption_at_10_per_μm_eV": 3.48, "direct_absorption_at_589_nm_per_μm": 4.1, "efficiency_of_an_ideal_solar_cell_0.5_μm_thick_by_direct_absorption_percent": 32.1}, "ground_state": {"method": "r²SCAN+rVV10", "program": "dft", "energy_above_hull_meV_per_atom": null, "magnetic_order": "ferromagnetic", "kind_of_order_is_decided_in_this_method": false}, "notes_on_the_results": {"notes": ["Spin–orbit coupling takes much of r²SCAN+rVV10's gap, so this spectrum, which lacks it, may be far from the real one.", "Every transition is moved up by 0.93 eV, which makes the least direct gap 1.35 eV, as in HSE06. That is also its band gap.", "The transition across r²SCAN+rVV10's least direct gap, at the zone-boundary point k = (0.5, 0.5, −0.5), is weak: its Kane energy 2|p|²/m is 0.24 eV, as a mean over polarisations. The first transition at that point whose mean Kane energy is 1 eV or more lies 1.97 eV higher.", "The polarisations' onsets lie close together: their spread, from where one reaches 1 per μm to where all do, is 0.04 eV.", "Up to 8 eV, the mean ε₂, smoothed by 0.1 eV, has peaks of 2.4 at 1.6 eV, 6.1 at 4.2 eV and 8.5 at 6.6 eV.", "Light of 589 nm lies above the direct gap, so the index there is the real part of a complex one, which we haven't tested and which can change fast with the wavelength. The mean index rises by 0.1696 from 656 to 486 nm, for an Abbe number of 7.4, which doesn't count, since the crystal absorbs at or near those wavelengths.", "Sunlight (AM1.5G) offers 34.6 mA/cm² above the band gap of 1.35 eV, of which a film 500 nm thick on a mirror, with no reflection at its front, absorbs 33.1. With only the radiative loss of a perfect absorber with that gap, a film's efficiency would be 32.1%. That is as uncertain as the absorption near the edge.", "The shift exceeds the gap that it corrects, so the strength of the absorption near the edge is uncertain. Where that absorption is strong, the index is uncertain too, even at long wavelengths. In a magnet one shift for all transitions is crude, and those within an ion's own shell, which colour many such crystals, are missing. With uranium, spin–orbit coupling could lower the edge by anything from almost nothing to about 1.2 eV, and no value from this spectrum is corrected for that. If p, d or f levels of uranium and Te form a band edge, spin–orbit coupling mixes them, which can brighten a weak or forbidden transition, though not one that parity forbids. r²SCAN+rVV10 misplaces the f levels of uranium, so the transitions from or to them are unreliable.", "The remaining notes are on the crystal's structure and ground state.", "The magnetic order is undecided, since the lowest states are too close to rank with confidence.", "The gap depends on the order: in r²SCAN+rVV10 and on the same k-points, another state, with opposed spins and no net moment, has a gap that is 0.08 eV wider.", "In r²SCAN+rVV10, a gap as narrow as this crystal's is often half the real one, or less.", "A run with spin–orbit coupling can settle in several states, so it was started both afresh and from the saved density of a run without the coupling. The start from the density gives the values with the coupling, since it ended 18 meV per uranium atom below the fresh start, which had a gap of 0.18 eV. These starts can't rule out a still lower state. Each run that read the density was on the DFT code, and its time includes a repeat of the run that saved it."]}, "run_times": {"this_property": ["HSE06 single point with band energies, with its SCF unconverged, 2 runs (12 atoms, 12 k-points, bands at 5 k-points, spin-polarised): 91 s to 2.0 min each on 32 vCPUs (Intel Xeon).", "PBEsol+U single point, 2 runs (12 atoms, 5 k-points, spin-polarised): 16 to 56 s each on 4 vCPUs (Intel Xeon).", "PBEsol+U search for the lowest filling of the orbitals (12 atoms, 5 k-points, spin-polarised, light settings): 61 s on 4 vCPUs (Intel Xeon).", "HSE06 single point with band energies (12 atoms, 12 k-points, bands at 5 k-points, spin-polarised): 9.0 min on 32 vCPUs (Intel Xeon).", "r²SCAN+rVV10 single point with independent-particle optics, with its SCF unconverged, 2 runs (12 atoms, 100 k-points, 121 empty bands, spin-polarised): 8.7 to 13 min each on 16 vCPUs (Intel Xeon).", "r²SCAN+rVV10 single point with independent-particle optics (12 atoms, 100 k-points, 121 empty bands, k·p interpolation between the k-points, spin-polarised): 34 min on 32 vCPUs (Intel Xeon).", "r²SCAN+rVV10 single point with independent-particle optics (12 atoms, 100 k-points, 1 k-point for the optics, 54 empty bands, spin-polarised): 33 min on 16 vCPUs (Intel Xeon).", "Together these used 39 vCPU-hours."]}}